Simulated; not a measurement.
{"formula": "Sr8Sb5At", "space_group": "I-4", "property": "electric field gradients and quadrupole couplings", "method": {"name": "r²SCAN+rVV10", "program": "dft", "known_error": "In our tests on 74 crystals, 83 quadrupole couplings of various elements lay typically 10% from the measured ones, and within 25% four times in five, though small ones can be far off."}, "notes": ["The gradients are for atoms at rest. Vzz is the tensor's principal value of largest size. A coupling is the size of eQVzz/h, for the isotope's tabulated quadrupole moment Q (Stone, IAEA, INDC(NDS)-0833, 2021). A site's number counts its element's sites in the structure's order.", "Spin–orbit coupling is left out, which can move the gradients at and beside Sb and At. In our tests it moved some heavy elements' by next to nothing, and Bi's in Bi₂Se₃ by over half.", "We haven't compared a gradient at At with measurement, so the known error doesn't cover it.", "The remaining notes are on the crystal's structure and ground state.", "Nearly all the compounds of At from which the hull is built are copies of like elements' compounds, so a missing competing phase is likelier than usual.", "Spin–orbit coupling, left out unless a result names it, is strong in At. In our r²SCAN tests it raised four astatides' formation energies by 0.2 eV per At atom, lowered KAtF₄'s by as much, and narrowed the astatides' gaps by up to 0.9 eV.", "The gap in r²SCAN+rVV10 is typically 20 to 30% too narrow, by our tests.", "With spin–orbit coupling a gap in r²SCAN+rVV10 is usually too narrow, so it needn't be nearer the real one than the gap without."], "structure": {"cell": {"a": 10.033, "c": 9.988}, "sites": [["Sr", "8g", 0.0739, 0.3137, 0.9325], ["Sr", "8g", 0.0764, 0.1634, 0.303], ["Sb", "2a", 0, 0, 0], ["Sb", "8g", 0.1327, 0.2488, 0.6181], ["At", "2c", 0, 0.5, 0.25]], "relaxed_in": "r²SCAN+rVV10", "starting_structure": "a guess, made by putting other elements into another crystal's structure, with its cell estimated from like compounds, by learned potentials and a fit to DFT's volumes"}, "values": {"sites": {"Sr1": {"Vzz_1e21_V_per_m2": 3.6, "asymmetry": 0.25, "isotope": "87Sr", "quadrupole_coupling_size_MHz": 26.5, "highest_NQR_line_MHz": 4.4}, "Sr2": {"Vzz_1e21_V_per_m2": 5.47, "asymmetry": 0.63, "isotope": "87Sr", "quadrupole_coupling_size_MHz": 40.4, "highest_NQR_line_MHz": 6.51}, "Sb1": {"Vzz_1e21_V_per_m2": 6.68, "asymmetry": 0.0, "Vzz_axis": "along c", "isotope": "121Sb", "quadrupole_coupling_size_MHz": 87.7, "highest_NQR_line_MHz": 26.3}, "Sb2": {"Vzz_1e21_V_per_m2": 6.53, "asymmetry": 0.77, "Vzz_axis": "at 89° to its shortest bond (to Sr)", "isotope": "121Sb", "quadrupole_coupling_size_MHz": 85.8, "highest_NQR_line_MHz": 23.6}, "At": {"Vzz_1e21_V_per_m2": 4.4, "asymmetry": 0.0}}}, "ground_state": {"method": "r²SCAN+rVV10", "program": "dft", "energy_above_hull_meV_per_atom": 0, "magnetic_order": "none"}, "notes_on_the_results": {"notes": ["By Löwdin's projections, Sb1's p orbital along the axis of Vzz holds 1.31 electrons, and the two across it 1.36 each on average; Sb2's p orbital along the axis of Vzz holds 1.33 electrons, and the two across it 1.36 each on average. These counts move charge from anions to cations, so they compare only between sites with like neighbours, and to about 0.03 electron. In our tests an imbalance of under 0.2 electron followed the gradient poorly."]}, "run_times": {"this_property": ["r²SCAN+rVV10 single point with electric field gradients (14 atoms, 72 k-points): 61 s on 4 vCPUs (Intel Xeon).", "r²SCAN+rVV10 single point (14 atoms, 72 k-points): 62 s on 4 vCPUs (Intel Xeon).", "Together these used 8.2 vCPU-minutes."]}}